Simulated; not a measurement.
{"title": "The resistivity that dilute Pb adds to Nb", "method": "Plane-wave PAW DFT in our DFT code, at 570 eV with a Fermi–Dirac smearing of 0.1 eV. In a small cell of 64 sites, r²SCAN relaxed each defect from one or more shaken starts with no symmetry, and the lowest end was searched for lower electronic and magnetic states in each functional but LAK, which is run without spin, and only where r²SCAN finds no moment. A moment that gains under 0.01 eV is dropped. That form, and up to two within 0.2 eV of it, were then relaxed with their symmetry held in a large cell of 216 sites at the crystal's own lattice, which chose between them. The resistivity is that of a lone defect in the infinite metal, to all orders in the large cell's self-consistent potential (on 4×4×4 k-points), and is averaged over its equivalent sites and orientations. One at.% is one defect for each 100 of the crystal's atoms. PBEsol, RPBE and LAK take the same structure, scaled to their own volume of the crystal. It's the cold, dilute limit, with no phonons, clusters or Kondo effect, and with no spin–orbit coupling unless that is named.", "our tests": "In our r²SCAN tests on about ten symmetric defects in six good metals, a denser mesh or a smearing of 0.04 eV changed the resistivity by at most 2%, and a cell of half the size by at most 4% (or 5% for one very weak scatterer). On 28 impurities' places, about twice as many fresh starts of the same kinds found nothing lower by more than about 0.01 eV, but other kinds of start often did. The functionals' spread is no bound on the error. Where H, B, C, N, O, F, P, S, Cl or Ar stands for a host atom, it was also searched from farther off that site. That found a lower form or pair at about one site in five, as their records say. Other guests had that search only in a few roomy hosts. About 600 of the searched sites also had a wider search in VASP, which led to a still lower form or pair at about 4% of them, so some of the rest probably have one too.", "lab check": "This method passed its lab check on elemental metals. The main method differed from the measured residual resistivities of 67 solutes and vacancies, in 12 elemental metals, by 30% on average, where our limit for passing is 35%. The 6 vacancies were off by a factor of 1.6 on average (5 too high), and the 12 solutes in cobalt by a factor of 1.6 on average (11 too low). The worst was a magnetic solute, too low by a factor of 4.9 in r²SCAN, but within a quarter in three other functionals. The main method differed from 6 less certain values, among them Ru's only two, by a factor of 2.3 on average. We found no measurement for Rh, Ir or a compound.", "host": {"formula": "Nb", "structure": "bcc", "space group": "Im-3m (229)", "a, b and c in r²SCAN, Å": [3.304, 3.304, 3.304]}, "defects": [{"defect": "Pb on the Nb site", "the added resistivity in the dilute limit, in µΩ·cm per at.%, as a mean over directions": {"r²SCAN": 5.85, "PBEsol": 5.63, "RPBE": 5.85, "LAK": 6.37}, "the methods' range, as % of their mean": 12, "that resistivity from the small cell, in r²SCAN": {"relaxed": 5.76, "with the host's atoms left on their sites": 4.68, "relaxed, with spin–orbit coupling": 5.77}, "the relaxed defect, in r²SCAN": {"nearest atoms' distances from it, Å (and those of their sites in the perfect crystal)": ["8 Nb at 2.97 (2.86)", "6 Nb at 3.31 (3.30)"], "largest move of a host atom, Å": 0.11, "swelling of the crystal at a fixed number of sites, Å³, from the stress": 5.5, "Bader charge, e": -0.97}, "search": {"starts": 1}}], "series": ["The resistivity of Pb in place of an atom in conductors for wiring", "The resistivity of foreign atoms on the Nb site of Nb"], "structures, in r²SCAN": {"crystal": {"primitive vectors, Å": [[-1.6522, 1.6522, 1.6522], [1.6522, -1.6522, 1.6522], [1.6522, 1.6522, -1.6522]], "atoms, Å": ["Nb 0 0 0"], "supercell, in primitive vectors": [[6, 0, 0], [0, 6, 0], [0, 0, 6]]}, "Pb on the Nb site": {"place in the crystal, Å": [0.0, 0.0, 0.0], "nearest atoms, from there": ["Pb 0 0 0", "Nb 1.716 1.716 -1.716", "Nb -1.716 -1.716 1.716", "Nb 1.716 -1.716 1.716", "Nb -1.716 1.716 -1.716", "Nb -1.716 1.716 1.716", "Nb 1.716 1.716 1.716", "Nb 1.716 -1.716 -1.716", "Nb -1.716 -1.716 -1.716", "Nb 3.307 0 0", "Nb -3.307 0 0", "Nb 0 3.307 0", "Nb 0 0 3.307", "Nb 0 -3.307 0", "Nb 0 0 -3.307", "Nb 0 -3.313 3.313", "Nb 0 3.313 -3.313", "Nb -3.313 0 3.313", "Nb 3.313 3.313 0", "Nb 3.313 0 3.313", "Nb -3.313 3.313 0", "Nb 0 3.313 3.313", "Nb 0 -3.313 -3.313", "Nb 3.313 0 -3.313", "Nb 3.313 -3.313 0", "Nb -3.313 0 -3.313", "Nb -3.313 -3.313 0"]}}, "run_times": ["r²SCAN relaxation of the perfect crystal in our DFT code (1 atoms): 4 s on 8 vCPUs (AMD EPYC).", "r²SCAN relaxations from several starts, without symmetry, in our DFT code (64 atoms): 444 s on 16 vCPUs (AMD EPYC).", "r²SCAN search for lower electronic states in our DFT code (64 atoms): 1,103 s on 16 vCPUs (Intel Xeon 6975P-C).", "PBEsol stresses of the perfect crystal, for its volume, in our DFT code (1 atoms): 7 s on 8 vCPUs (AMD EPYC).", "PBEsol search for lower electronic states in our DFT code (64 atoms): 633 s on 16 vCPUs (AMD EPYC 9755).", "RPBE stresses of the perfect crystal, for its volume, in our DFT code (1 atoms): 7 s on 8 vCPUs (AMD EPYC).", "RPBE search for lower electronic states in our DFT code (64 atoms): 291 s on 16 vCPUs (AMD EPYC 9755).", "r²SCAN relaxation in our DFT code (216 atoms): 354 s on 16 vCPUs (Intel Xeon).", "r²SCAN residual resistivity in our DFT code, 3 runs (64 to 216 atoms): 69 to 730 s each on 16 vCPUs (AMD EPYC 9755, Intel Xeon 6975P-C).", "PBEsol residual resistivity in our DFT code (216 atoms): 374 s on 16 vCPUs (AMD EPYC 9R45).", "RPBE residual resistivity in our DFT code (216 atoms): 608 s on 16 vCPUs (Intel Xeon).", "LAK stresses of the perfect crystal, for its volume, in our DFT code (1 atoms): 10 s on 8 vCPUs (AMD EPYC).", "LAK residual resistivity in our DFT code (216 atoms): 587 s on 16 vCPUs (Intel Xeon).", "r²SCAN+SOC residual resistivity in our DFT code (64 atoms): 969 s on 16 vCPUs (Intel Xeon Platinum 8488C).", "r²SCAN single point on the perfect supercell in our DFT code, 2 runs (64 to 216 atoms): 40 to 60 s each on 16 vCPUs (AMD EPYC, Intel Xeon).", "PBEsol single point on the perfect supercell in our DFT code (216 atoms): 57 s on 16 vCPUs (AMD EPYC).", "RPBE single point on the perfect supercell in our DFT code (216 atoms): 57 s on 16 vCPUs (AMD EPYC).", "r²SCAN stresses of the perfect crystal, for its volume, in our DFT code (1 atoms): 8 s on 8 vCPUs (AMD EPYC)."]}